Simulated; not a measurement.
{"formula": "OsTe2", "space_group": "Pa-3", "property": "relaxed structure and ground state", "method": {"name": "vdW-DF-cx", "program": "VASP 6.6.1", "in_general": "The crystal is relaxed with density functional theory in VASP, a plane-wave PAW code, using vdW-DF-cx, a nonlocal van der Waals functional, with spin. DFT starts from a learned potential's guess (PET-MAD or PET-OMat) where that lies near the starting structure, and from the starting structure too where the guess goes far. A few collinear magnetic orders are tried wherever a moment survives, and the relaxation keeps the starting symmetry unless such an order lowers it. All this is at 0 K, for perfectly ordered crystals, without zero-point energy, spin–orbit coupling or a Hubbard U. VASP gives the energies, forces and stresses, and our own optimiser moves the atoms and the cell, with the stress corrected for the finite cutoff."}, "structure": {"cell": {"a": 6.415}, "sites": [["Os", "4a", 0, 0, 0], ["Te", "8c", 0.3716, 0.3716, 0.3716]], "relaxed_in": "vdW-DF-cx", "starting_structure": "a measured one from the Crystallography Open Database", "before_relaxation": {"space_group": "Pa-3", "cell": {"a": 6.397}, "sites": [["Os", "4a", 0, 0, 0], ["Te", "8c", 0.3729, 0.3729, 0.3729]]}}, "values": {"volume_Å3_per_atom": 22.0, "density_g_per_cm3": 11.21, "formation_energy_eV_per_atom": -0.068, "band_gap_eV": 0.0, "magnetic_order": "none"}, "measured": ["Measured at an unlisted temperature: a = 6.397 Å (Stingl et al., Zeitschrift für Kristallographie 202, 163, 1992; COD 8104490). The relaxed volume is 0.8% larger. In the measured cell, the relaxed fractional coordinates put every atom within 0.02 Å of its measured place."], "notes_on_the_results": {"notes": ["Relaxed OsTe₂: space group Pa-3, 12 atoms in the primitive cell, 22.00 Å³ per atom, 11.21 g/cm³", "Neighbours: Os has 6 Te at 2.65 Å [OsTe₆ octahedron, angles 84 to 96°]. Te has 3 Os at 2.65 Å and 1 Te at 2.85 Å.", "Formation energy: −0.068 eV per atom, from hcp Os (space group P6_3/mmc) and trigonal Te (space group P3_121).", "Magnetism: no moments. No lower state came from starting with parallel spins.", "Band gap (vdW-DF-cx): none, as the valence and conduction bands overlap, by at least 0.19 eV. The density of states at the Fermi level, averaged over about 0.1 eV, is 0.06 per eV per atom."]}, "run_times": {"this_calculation": ["VASP, vdW-DF-cx single point, 4 runs (12 atoms): from 36 s (5×5×5 k-mesh, light settings) to 2.9 min (3×3×3 k-mesh, spin-polarised, light settings) on 16 vCPUs, summing to 5.5 min.", "The learned potential PET-OMat, finite-difference Hessian to precondition DFT's relaxation (12 atoms): 6 s on 4 vCPUs (AMD EPYC).", "VASP, vdW-DF-cx relaxation (12 atoms, 5×5×5 k-mesh, 3 steps): 84 s on 16 vCPUs (Intel Xeon).", "VASP, vdW-DF-cx single point with band energies (12 atoms, 250 k-points, bands at 135 k-points): 3.0 min on 16 vCPUs (AMD EPYC).", "Together these used 2.7 vCPU-hours."]}}